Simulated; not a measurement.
{"formula": "Ba3SmIr2O9", "space_group": "P6_3/mmc", "property": "magnetic ground state among collinear orders", "method": {"name": "r²SCAN", "program": "our DFT code", "known_error": "On oxides and halides that come out as metals without a U in our tests, it told rightly whether a magnet has a net moment or is an antiferromagnet in 25 of 44, and gave moments to 32 of 38 that have no magnetic order. Its competing phases and elements may have used any of our builds. Put on one zero, their energies agreed within 0.13 meV per atom in nine of ten, but about one magnetic run in fifty ended in another state."}, "notes": ["The moments are spins alone, and a site's is that within a sphere whose radius is about 0.4 of its atom's shortest bond.", "A label such as O1 counts that element's sites, in the structure's order.", "The values with spin–orbit coupling rest on a further run, with no atom moved and the spins started along c. All the others leave it out. That run, and the one without it on the same k-points, are VASP's in r²SCAN, since our DFT code can't add it with our PAW files that hold 4f electrons in the core. VASP's hold them there too.", "Sm is calculated as trivalent, with its 4f electrons held in the core, so their moment and levels are left out. Its PAW file is pslibrary's, regenerated with an added f projector that was set by agreement with VASP.", "Without a U, r²SCAN can turn an insulating oxide or halide with moments into a metal.", "The ground state's values with spin–orbit coupling are our DFT code's without it, plus the changes that VASP finds in r²SCAN, since our DFT code can't add it with our PAW files that hold 4f electrons in the core.", "r²SCAN can give a metal moments that are too large, or that the real one lacks, and can choose the wrong order."], "caution": "Some of these results are doubtful; see the notes after them.", "values": {"magnetic_order_without_4f_moments": "ferromagnetic", "kind_of_order_is_decided_in_this_method": false, "net_moment_without_4f_moments_μB_per_formula_unit": 0.96, "magnetisation_without_4f_moments_T": 0.05, "site_moments_without_4f_moments_μB": {"Ir": 0.18, "O1": 0.07, "O2": 0.04}, "with_spin_orbit": {"sizes_of_spin_moments_without_4f_moments_μB": {"Ir": 0.14}, "net_spin_moment_without_4f_moments_μB_per_formula_unit": 0.77}, "without_it_on_the_same_k_points": {"sizes_of_spin_moments_without_4f_moments_μB": {"Ir": 0.18}, "net_spin_moment_without_4f_moments_μB_per_formula_unit": 0.94}, "list_of_orders": [{"order": "parallel spins", "energy_meV_per_magnetic_atom": 0}, {"order": "spins opposed in all of the Ir–Ir pairs at 5.97 Å", "energy_meV_per_magnetic_atom": 1.8}, {"order": "parallel spins (0.2 μB on only half of the Ir)", "energy_meV_per_magnetic_atom": 5.0}, {"order": "no moments", "energy_meV_per_magnetic_atom": 7.8}]}, "structure": {"cell": {"a": 5.925, "c": 14.725}, "sites": [["Ba", "2b", 0, 0, 0.25], ["Ba", "4f", "1/3", "2/3", 0.0962], ["Sm", "2a", 0, 0, 0], ["Ir", "4f", "1/3", "2/3", 0.666], ["O", "6h", 0.5086, 0.0172, 0.25], ["O", "12k", 0.1783, 0.3566, 0.5898]], "relaxed_in": "r²SCAN", "starting_structure": "a calculated one from the Materials Project"}, "ground_state": {"method": "r²SCAN", "program": "our DFT code", "energy_above_hull_meV_per_atom": 0}, "notes_on_the_results": {"notes": ["By their coarse meshes of k-points, the list's energies can be several meV off.", "The polarisation is averaged over about 0.1 eV, and is negative since it favours the minority spin.", "The magnetic order is undecided, since the lowest states are too close to rank with confidence. One of them has opposed spins and no net moment, and the values are for another.", "This is the lowest state found from 15 collinear starts. The list's distances and energies, per Ir, are from rougher runs with fewer k-points, on the structure relaxed from parallel spins. With the full k-points, and relaxed only where that promised a gain, the best other state lies 1.4 meV per Ir higher.", "The majority spin has a gap of 0.35 eV, with the Fermi level within 0.05 eV of its lower edge."]}}